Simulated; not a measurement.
{"material": "amorphous SiO₂/largely crystalline HfO₂ with an oxide layer of 50% Po and 50% Y, at 3.6×10¹⁴ cations/cm²", "family": "thinner and thicker dipole layers between amorphous silica and largely crystalline hafnia", "design": {"dopant": "Y", "codopant": "Po", "share": 50, "cations": 4}, "added_cations_1e14_per_cm2": {"Po": 1.81, "Y": 1.81}, "method": "Learned potentials made this structure. NEP89 quenched the two films, and PET-MAD relaxed them, and then, with every mass set to 25 u, melted the middle of the stack at 5000 K, held it at 3200 K for 4.5 ps, cooled it to 1400 K in 9 ps and then to 100 K, and relaxed it. r²SCAN at 500 eV (PAW, Γ point, dipole correction) then relaxed it for up to 12 steps, towards 0.12 eV/Å. Atoms tagged 0 stayed where the potentials put them, and those tagged 2 moved as one body. The undoped stacks' and crystalline oxides' values were calculated beforehand in the DFT code, with the same PAW files. A threshold shift is the vacuum step of a blank, which is the same stack with a layer of HfO₂, less this stack's. The blank's layer has as many cations as this one. What HSE06 adds to the blank is taken from a blank with eight. No cell was tested for whether bonds still join the silica to the hafnia.", "check_against_measurements": "At this dose the method failed its check. With La, Al and Y, mean shifts from the blank were 0.165 V off, where predicting no shift gives 0.166, though the three came out in the measured order. From the stack with no layer, which wasn't the check's zero, they were 0.05 V off. The measured values were interpolated or scaled from other doses, and the other elements and quantities are unchecked at this one. No measured shift was compared for Po. Measured with Y alone, in other stacks: −0.14 V for 0.1 nm of its oxide, and −0.22 V for 0.7 nm (Zheng et al., IEEE Transactions on Electron Devices, 2022).", "limits": "There is no silicon channel, gate metal or fixed charge, and the layer was put at the interface by hand. The potentials have no explicit long-range electrostatics. PET-MAD's energies favour large dipoles more than r²SCAN's do, so it probably exaggerates differences between layers. The slab's free faces can set its gap. The melt's height is fixed by an assumed volume for each oxide, which the added thickness mostly repeats.", "note": "This is one small glass. Its step scatters from glass to glass by 0.6 to 1.2 V, depending on the layer, so only the mean of many is a prediction. A state's shares are as the DFT code divides it among the atoms, and another division would give other shares.", "zero_of_the_shifts": "The blank only adds HfO₂ to HfO₂, which should shift nothing, yet its vacuum step lies 0.21 ± 0.05 V from that of the stack with no layer, for an unknown cause. So the zero of these shifts is unsure by about that much, and those from the blank were mostly more negative than the measured ones.", "threshold_shift_of_all_cells_V": {"mean": -0.517, "standard_error": 0.073, "cells": 127, "mean_from_the_stack_with_no_layer": -0.297}, "r2SCAN": {"vacuum_step_hafnia_less_silica_eV": 0.173, "slab_gap_eV": 2.834, "highest_filled_state_shares": {"O": 0.87, "Si": 0.0, "Hf": 0.03, "Po": 0.08, "Y": 0.01}, "lowest_empty_state_shares": {"O": 0.48, "Si": 0.01, "Hf": 0.03, "Po": 0.46, "Y": 0.02}, "threshold_shift_V": -0.934, "largest_force_left_eV_per_angstrom": 0.09, "dopants": {"Po": {"effective_coordination_number": 3.36, "oxygen_bond_angstrom": 2.029, "share_of_its_oxygens_on_Si": 0.0, "share_of_its_oxygens_on_Hf": 0.71}, "Y": {"effective_coordination_number": 6.13, "oxygen_bond_angstrom": 2.303, "share_of_its_oxygens_on_Si": 0.0, "share_of_its_oxygens_on_Hf": 0.8}}, "Si_O_Si_bridges": 48, "oxygens_on_one_Si": 0, "O_O_bonds": 0}, "structure_from_the_learned_potentials": {"cell_angstrom": [10.5, 10.5, 28.0], "elements": "O Si O O O Si Si Si Si O O Si O O Si O O Si O O O Si O O O O O Si Si Si O O O O O Si O Si O Si O O O Si Si O O O Si Si O O Si O Si O O O O O O Si O O Si O O O O O O Si Hf O O Hf O Hf O Hf O O Hf O Hf O O O O O Hf Hf Hf O O Hf O O O Hf O Hf O Hf O O O O Hf Hf Hf Hf O Hf O O O Hf O O O O O Hf O Hf O O O O Hf O O O O Hf O O O O O Hf O O O Po O Y O Y Po O O O O", "tags": "00010110100001111010110111100011010001011100000110011110100001100101011122221121112222111111222122112222111122111222211221212211111221112122221111111111111", "positions_angstrom": [[9.705, 2.914, 5.248], [5.353, 4.503, 6.658], [2.316, 9.972, 5.772], [6.136, 3.707, 10.563], [0.91, 6.389, 7.588], [9.195, 6.262, 11.803], [5.241, 10.456, 11.673], [0.956, 6.766, 5.989], [1.59, 7.054, 11.605], [6.154, 0.969, 7.854], [7.594, 1.298, 5.686], [10.492, 2.656, 8.398], [0.578, 3.699, 7.302], [7.634, 8.635, 10.248], [4.922, 2.67, 10.831], [1.513, 7.244, 9.996], [2.19, 10.099, 10.18], [9.18, 1.547, 6.024], [5.286, 10.105, 10.083], [6.654, 5.392, 6.279], [1.07, 3.696, 11.647], [2.27, 9.916, 11.8], [1.204, 1.643, 8.776], [0.984, 0.205, 12.419], [8.082, 7.309, 12.46], [5.536, 1.559, 11.856], [9.096, 4.628, 12.006], [7.882, 5.614, 7.284], [3.874, 9.891, 6.309], [2.011, 6.292, 8.774], [0.152, 6.758, 12.262], [6.406, 6.28, 9.929], [5.508, 2.968, 6.141], [2.599, 5.813, 11.914], [10.183, 0.298, 5.675], [0.75, 9.684, 6.238], [4.953, 0.424, 5.606], [7.736, 7.182, 9.549], [9.308, 1.839, 7.623], [2.402, 4.41, 11.09], [10.151, 0.081, 10.149], [3.667, 3.48, 11.43], [0.666, 5.363, 5.166], [6.073, 1.426, 6.288], [3.725, 6.947, 6.471], [9.153, 5.271, 6.44], [5.13, 4.514, 8.28], [2.25, 4.835, 9.511], [10.004, 3.421, 11.335], [10.303, 4.247, 5.981], [4.221, 5.457, 6.014], [9.878, 3.346, 9.725], [0.984, 0.088, 9.199], [8.892, 9.89, 12.295], [6.316, 4.75, 9.36], [3.804, 10.355, 7.873], [9.576, 1.984, 11.974], [2.442, 7.147, 5.535], [4.506, 8.368, 6.234], [0.769, 9.697, 7.871], [0.193, 8.203, 5.772], [7.744, 8.829, 11.874], [6.303, 9.435, 12.379], [7.91, 7.113, 7.935], [4.909, 0.551, 8.823], [2.198, 8.371, 12.258], [7.689, 4.542, 8.506], [4.382, 1.933, 9.499], [3.37, 6.848, 8.068], [3.748, 10.34, 12.292], [9.047, 6.473, 10.199], [10.008, 0.426, 11.735], [0.99, 6.567, 22.396], [0.982, 2.565, 20.828], [0.99, 5.09, 21.012], [4.488, 1.313, 22.408], [9.882, 1.238, 18.771], [2.024, 1.096, 16.012], [2.74, 5.416, 22.828], [1.014, 2.597, 18.748], [9.713, 5.027, 15.315], [6.242, 9.02, 19.178], [6.238, 3.976, 21.302], [6.24, 0.165, 22.834], [0.986, 1.31, 22.408], [7.986, 10.343, 21.014], [2.802, 3.595, 19.243], [6.978, 1.82, 14.495], [7.958, 6.001, 17.257], [2.954, 7.007, 14.959], [6.017, 5.344, 17.147], [4.527, 2.478, 18.525], [7.988, 6.566, 22.398], [4.485, 7.814, 20.82], [0.988, 10.345, 21.006], [9.848, 5.088, 17.286], [2.737, 2.607, 22.782], [7.983, 2.566, 20.822], [2.709, 8.469, 19.04], [9.601, 10.319, 17.37], [6.241, 7.856, 22.776], [7.987, 1.314, 22.406], [4.489, 10.341, 21.019], [2.738, 3.974, 21.306], [9.71, 3.782, 19.194], [6.205, 6.49, 18.882], [7.875, 0.954, 17.192], [8.614, 3.37, 17.034], [6.238, 9.228, 21.304], [9.737, 9.231, 21.292], [6.214, 10.339, 17.548], [2.731, 8.382, 16.423], [4.018, 6.326, 17.454], [4.489, 6.561, 22.403], [2.732, 7.859, 22.773], [9.73, 2.61, 22.784], [7.984, 7.816, 20.813], [0.791, 7.776, 18.698], [9.753, 6.499, 18.866], [9.739, 5.421, 22.826], [4.487, 5.09, 21.013], [0.891, 9.13, 17.136], [9.738, 7.861, 22.763], [4.611, 7.72, 18.751], [4.485, 2.562, 20.823], [2.737, 9.227, 21.298], [0.972, 3.748, 17.146], [5.852, 6.775, 15.596], [6.701, 4.233, 15.462], [0.055, 0.958, 15.996], [7.981, 7.535, 18.634], [9.739, 0.166, 22.824], [6.238, 5.414, 22.826], [9.688, 9.04, 19.143], [2.782, 2.64, 15.145], [8.006, 2.366, 18.694], [2.734, 0.164, 22.827], [4.181, 4.719, 14.328], [7.988, 5.093, 21.011], [0.99, 7.815, 20.809], [6.235, 2.607, 22.777], [9.736, 3.978, 21.307], [6.291, 3.725, 18.907], [2.75, 9.922, 15.267], [4.569, 8.994, 17.148], [4.726, 6.589, 14.001], [1.285, 6.509, 17.17], [2.648, 4.863, 16.221], [4.53, 3.833, 16.99], [5.068, 2.68, 15.06], [8.43, 3.24, 14.974], [6.154, 1.196, 19.04], [7.946, 8.968, 17.182], [2.46, 1.364, 17.968], [4.923, 1.26, 16.814]]}, "structure_after_r2SCAN": {"cell_angstrom": [10.5, 10.5, 28.0], "elements": "O Si O O O Si Si Si Si O O Si O O Si O O Si O O O Si O O O O O Si Si Si O O O O O Si O Si O Si O O O Si Si O O O Si Si O O Si O Si O O O O O O Si O O Si O O O O O O Si Hf O O Hf O Hf O Hf O O Hf O Hf O O O O O Hf Hf Hf O O Hf O O O Hf O Hf O Hf O O O O Hf Hf Hf Hf O Hf O O O Hf O O O O O Hf O Hf O O O O Hf O O O O Hf O O O O O Hf O O O Po O Y O Y Po O O O O", "tags": "00010110100001111010110111100011010001011100000110011110100001100101011122221121112222111111222122112222111122111222211221212211111221112122221111111111111", "positions_angstrom": [[9.705, 2.914, 5.248], [5.353, 4.503, 6.658], [2.316, 9.972, 5.772], [6.129, 3.714, 10.561], [0.91, 6.389, 7.588], [9.2, 6.239, 11.81], [5.268, 10.448, 11.665], [0.956, 6.766, 5.989], [1.599, 7.046, 11.601], [6.154, 0.969, 7.854], [7.594, 1.298, 5.686], [10.492, 2.656, 8.398], [0.578, 3.699, 7.302], [7.665, 8.632, 10.249], [4.922, 2.664, 10.818], [1.508, 7.242, 9.988], [2.208, 10.102, 10.172], [9.18, 1.547, 6.024], [5.303, 10.099, 10.068], [6.654, 5.392, 6.279], [1.069, 3.686, 11.621], [2.294, 9.913, 11.799], [1.204, 1.643, 8.776], [1.008, 0.21, 12.406], [8.093, 7.292, 12.453], [5.554, 1.552, 11.818], [9.088, 4.608, 11.981], [7.882, 5.614, 7.284], [3.874, 9.891, 6.309], [2.011, 6.292, 8.774], [0.164, 6.73, 12.247], [6.412, 6.283, 9.926], [5.508, 2.968, 6.141], [2.616, 5.806, 11.875], [10.183, 0.298, 5.675], [0.75, 9.684, 6.238], [4.953, 0.424, 5.606], [7.754, 7.18, 9.555], [9.308, 1.839, 7.623], [2.4, 4.402, 11.071], [10.162, 0.068, 10.147], [3.659, 3.468, 11.391], [0.666, 5.363, 5.166], [6.073, 1.426, 6.288], [3.725, 6.947, 6.471], [9.153, 5.271, 6.44], [5.13, 4.514, 8.28], [2.24, 4.827, 9.487], [10.003, 3.409, 11.33], [10.303, 4.247, 5.981], [4.221, 5.457, 6.014], [9.872, 3.344, 9.715], [0.994, 0.085, 9.205], [8.925, 9.864, 12.293], [6.316, 4.754, 9.362], [3.804, 10.355, 7.873], [9.58, 1.965, 11.954], [2.442, 7.147, 5.535], [4.506, 8.368, 6.234], [0.769, 9.697, 7.871], [0.193, 8.203, 5.772], [7.765, 8.815, 11.881], [6.323, 9.422, 12.359], [7.91, 7.113, 7.935], [4.909, 0.551, 8.823], [2.205, 8.369, 12.234], [7.689, 4.542, 8.506], [4.382, 1.934, 9.48], [3.37, 6.848, 8.068], [3.773, 10.34, 12.272], [9.054, 6.455, 10.2], [10.027, 0.41, 11.737], [1.004, 6.32, 22.291], [0.996, 2.317, 20.723], [1.004, 4.843, 20.907], [4.502, 1.066, 22.304], [9.901, 1.002, 18.622], [1.932, 0.872, 15.862], [2.754, 5.169, 22.724], [1.014, 2.382, 18.648], [9.695, 4.76, 15.174], [6.252, 8.775, 19.069], [6.252, 3.729, 21.197], [6.254, -0.083, 22.73], [1.001, 1.062, 22.303], [8.0, 10.096, 20.909], [2.82, 3.343, 19.122], [6.927, 1.523, 14.402], [7.961, 5.781, 17.142], [2.993, 6.825, 14.833], [6.03, 5.088, 17.068], [4.554, 2.256, 18.435], [8.003, 6.318, 22.294], [4.499, 7.566, 20.716], [1.002, 10.098, 20.902], [9.836, 4.864, 17.123], [2.751, 2.359, 22.678], [7.998, 2.319, 20.718], [2.724, 8.221, 18.893], [9.588, 10.078, 17.236], [6.255, 7.608, 22.671], [8.002, 1.067, 22.302], [4.503, 10.094, 20.915], [2.752, 3.727, 21.202], [9.722, 3.536, 19.093], [6.221, 6.249, 18.776], [7.868, 0.728, 17.09], [8.599, 3.139, 16.947], [6.252, 8.98, 21.199], [9.751, 8.983, 21.188], [6.217, 10.111, 17.456], [2.733, 8.18, 16.329], [4.05, 6.083, 17.339], [4.503, 6.313, 22.299], [2.746, 7.611, 22.669], [9.745, 2.363, 22.68], [7.998, 7.568, 20.709], [0.793, 7.555, 18.587], [9.773, 6.266, 18.725], [9.753, 5.174, 22.721], [4.502, 4.842, 20.908], [0.886, 8.925, 17.029], [9.753, 7.614, 22.659], [4.629, 7.481, 18.644], [4.499, 2.315, 20.718], [2.751, 8.98, 21.194], [0.962, 3.526, 17.028], [5.903, 6.535, 15.49], [6.696, 3.976, 15.343], [-0.044, 0.707, 15.783], [7.996, 7.299, 18.529], [9.754, -0.081, 22.719], [6.253, 5.167, 22.722], [9.689, 8.804, 19.03], [2.758, 2.393, 15.014], [8.033, 2.116, 18.605], [2.748, -0.083, 22.722], [4.162, 4.489, 14.23], [8.002, 4.846, 20.906], [1.005, 7.568, 20.705], [6.249, 2.36, 22.673], [9.75, 3.731, 21.203], [6.298, 3.488, 18.78], [2.716, 9.711, 15.145], [4.586, 8.757, 17.029], [4.751, 6.335, 13.944], [1.327, 6.317, 17.038], [2.652, 4.641, 16.148], [4.524, 3.594, 16.887], [5.036, 2.428, 14.995], [8.384, 2.919, 14.912], [6.166, 0.952, 18.96], [7.953, 8.728, 17.069], [2.364, 1.111, 17.798], [4.919, 1.032, 16.75]]}, "run_times": ["melt and quench of 2 cells with the learned potential PET-MAD, 64 runs (155 atoms): 2,011 to 4,575 s each on 4 vCPUs (AMD EPYC, Intel Xeon).", "r²SCAN relaxation, 128 runs (155 atoms): 317 to 1,698 s each on 16 vCPUs (AMD EPYC, Intel Xeon).", "HSE06 single point, 4 runs (155 atoms): 602 to 861 s each on 16 vCPUs (AMD EPYC)."]}